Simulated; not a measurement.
{"formula": "CaCO3", "space_group": "P-1", "property": "band gap", "method": {"name": "HSE06, without phonons or spin–orbit coupling, but for the values that name the coupling", "program": "dft"}, "notes": ["HSE06's band edges were sought on its k-mesh, at points where the ground state's bands lie at or near their edges, and where its own levels pointed to a narrower gap. So a place that symmetry doesn't fix is usually taken from those bands, and is only rough.", "Coordinates of k are in the reciprocal axes of the conventional cell."], "structure": {"cell": {"a": 6.211, "b": 6.416, "c": 6.429, "alpha": 94.12, "beta": 105.74, "gamma": 106.44}, "sites": [["Ca", "2i", 0.0409, 0.2642, 0.3273], ["Ca", "2i", 0.4521, 0.8081, 0.222], ["C", "2i", 0.0105, 0.2408, 0.7767], ["C", "2i", 0.4795, 0.2691, 0.2649], ["O", "2i", 0.0431, 0.7717, 0.0467], ["O", "2i", 0.0837, 0.6494, 0.3629], ["O", "2i", 0.1422, 0.1372, 0.7227], ["O", "2i", 0.3802, 0.1372, 0.3802], ["O", "2i", 0.389, 0.7958, 0.8329], ["O", "2i", 0.438, 0.45, 0.2477]], "relaxed_in": "r²SCAN", "starting_structure": "a calculated one from the Materials Project"}, "values": {"band_gap_eV": 7.1, "gap_type": "indirect", "valence_top_at": "Γ", "conduction_bottom_at": "near k = (0.12, 0.23, 0.33)", "least_direct_gap_eV": 7.16, "least_direct_gap_at": "near k = (0.17, 0.18, 0.24)", "band_gap_with_spin_orbit_eV": 7.1}, "ground_state": {"method": "r²SCAN", "program": "dft", "energy_above_hull_meV_per_atom": 0, "band_gap_eV": 5.75, "magnetic_order": "none"}, "notes_on_the_results": {"notes": ["Spin–orbit coupling doesn't change the gap in r²SCAN on this structure, and so is taken not to change HSE06's."], "on_the_method": {"known_error": "In our tests on 19 crystals other than halides to which it gave over 6 eV, HSE06 missed the measured gap, mostly an edge of absorption, by 0.65 eV on average, and was usually too narrow."}}, "run_times": {"this_property": ["HSE06 single point with band energies (20 atoms, 3×3×3 k-mesh, bands at 10 k-points): 22 s on 16 vCPUs (AMD EPYC).", "r²SCAN+SOC single point with band energies (20 atoms, 48 k-points, with a search for the band edges over many further k-points): 26 s on 16 vCPUs (AMD EPYC).", "Together these used 13 vCPU-minutes.", "Of these, the runs added for a study of the band edges with spin–orbit coupling (methods run: r²SCAN+SOC) used 6.9 vCPU-minutes.", "A calculation may also rest on runs that weren't added for it."]}}